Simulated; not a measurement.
{"series": "Co adatoms at steps of Rh", "what_changes": "the step", "about": "These values are gathered from the members' own records, and the series may have further members that aren't given here. A pair of members is compared in the methods that have both. The methods disagree on it if two put it in opposite orders, each by more than any stated margin, and it's otherwise too close to tell if one is within that margin. Signs are counted likewise. A percentage is null where the mean size is within the margin. Agreement between methods doesn't show that they're right.", "quantities": [{"quantity": "barrier for hopping along the step's foot, in eV", "methods_and_checks": ["Plane-wave PAW in the DFT code. Sites and paths were searched on a learned potential that was corrected to each member's first method, and were converged in every semilocal one, while any hybrid's values are single points. The steps lie only four to six rows apart, and wider terraces weren't tried. That, the slab's thinness and its k-mesh can each move a small value by a large part of itself. A barrier for hopping is the highest saddle on the lowest route that was found from the adatom's lowest site to a copy of it, less that site's energy. Against 5 measured barriers along steps, r²SCAN+rVV10's median error is 35% (0.27 eV), and against 10 measured Ehrlich–Schwoebel barriers it is 0.15 eV (120% of their mean size), with 0.68 eV the worst. PBEsol's are 39% and 136%, and RPBE's 30% and 98%. Always guessing the median measured value would err by 18% and 0.05 eV (44%), so both miss our marks. It was noticed afterwards that one measured descent probably counts from a trap at the step's brink. Counted so, r²SCAN+rVV10's median error falls to 0.10 eV (85%), which still misses. Real steps have kinks, at which descent can be easier."], "members": [{"member": "a B step (with a triangular microfacet) of Rh(111)", "note": "Its own record lists a doubt.", "PBEsol": 0.46, "r²SCAN+rVV10": 0.429, "RPBE": 0.347}, {"member": "a close-packed step of Rh(100)", "note": "Its own record lists a doubt.", "PBEsol": 0.779, "r²SCAN+rVV10": 0.603, "RPBE": 0.653}, {"member": "an A step (with a square microfacet) of Rh(111)", "note": "Its own record lists a doubt.", "PBEsol": 0.729, "r²SCAN+rVV10": 0.57, "RPBE": 0.608}], "agreement": {"margin": 0.02, "all methods": {"on_each_member's_sign": {"agree": 3, "disagree": 0}, "on_each_pair's_order": {"agree": 3, "disagree": 0}}, "r²SCAN+rVV10 against PBEsol": {"on_each_member's_sign": {"agree": 3, "disagree": 0}, "on_each_pair's_order": {"agree": 3, "disagree": 0}, "mean_difference": -0.122, "mean_absolute_difference_as_percent_of_the_mean_size": 18.6, "mean_absolute_difference_in_changes_between_members_as_percent_of_their_mean_size": 45.5}, "RPBE against PBEsol": {"on_each_member's_sign": {"agree": 3, "disagree": 0}, "on_each_pair's_order": {"agree": 3, "disagree": 0}, "mean_difference": -0.12, "mean_absolute_difference_as_percent_of_the_mean_size": 18.3, "mean_absolute_difference_in_changes_between_members_as_percent_of_their_mean_size": 4.1}}}, {"quantity": "Ehrlich–Schwoebel barrier, by a hop, in eV", "methods_and_checks": ["Plane-wave PAW in the DFT code. Sites and paths were searched on a learned potential that was corrected to each member's first method, and were converged in every semilocal one, while any hybrid's values are single points. The steps lie only four to six rows apart, and wider terraces weren't tried. That, the slab's thinness and its k-mesh can each move a small value by a large part of itself. An Ehrlich–Schwoebel barrier is the descent's saddle less that of the terrace's hop. Against 5 measured barriers along steps, r²SCAN+rVV10's median error is 35% (0.27 eV), and against 10 measured Ehrlich–Schwoebel barriers it is 0.15 eV (120% of their mean size), with 0.68 eV the worst. PBEsol's are 39% and 136%, and RPBE's 30% and 98%. Always guessing the median measured value would err by 18% and 0.05 eV (44%), so both miss our marks. It was noticed afterwards that one measured descent probably counts from a trap at the step's brink. Counted so, r²SCAN+rVV10's median error falls to 0.10 eV (85%), which still misses. Real steps have kinks, at which descent can be easier."], "members": [{"member": "a B step (with a triangular microfacet) of Rh(111)", "note": "Its own record lists a doubt.", "PBEsol": 0.467, "r²SCAN+rVV10": 0.498, "RPBE": 0.37}, {"member": "a close-packed step of Rh(100)", "note": "Its own record lists a doubt.", "PBEsol": 0.445, "r²SCAN+rVV10": 0.443, "RPBE": 0.322}, {"member": "an A step (with a square microfacet) of Rh(111)", "note": "Its own record lists a doubt.", "PBEsol": 0.467, "r²SCAN+rVV10": 0.475, "RPBE": 0.358}], "agreement": {"margin": 0.02, "all methods": {"on_each_member's_sign": {"agree": 3, "disagree": 0}, "on_each_pair's_order": {"agree": 2, "disagree": 0, "too_close_to_tell": 1}}, "r²SCAN+rVV10 against PBEsol": {"on_each_member's_sign": {"agree": 3, "disagree": 0}, "on_each_pair's_order": {"agree": 2, "disagree": 0, "too_close_to_tell": 1}, "mean_difference": 0.0123, "mean_absolute_difference_as_percent_of_the_mean_size": 3.0, "mean_absolute_difference_in_changes_between_members_as_percent_of_their_mean_size": null}, "RPBE against PBEsol": {"on_each_member's_sign": {"agree": 3, "disagree": 0}, "on_each_pair's_order": {"agree": 2, "disagree": 0, "too_close_to_tell": 1}, "mean_difference": -0.11, "mean_absolute_difference_as_percent_of_the_mean_size": 23.9, "mean_absolute_difference_in_changes_between_members_as_percent_of_their_mean_size": null}}}, {"quantity": "Ehrlich–Schwoebel barrier, by exchange, in eV", "methods_and_checks": ["Plane-wave PAW in the DFT code. Sites and paths were searched on a learned potential that was corrected to each member's first method, and were converged in every semilocal one, while any hybrid's values are single points. The steps lie only four to six rows apart, and wider terraces weren't tried. That, the slab's thinness and its k-mesh can each move a small value by a large part of itself. An Ehrlich–Schwoebel barrier is the descent's saddle less that of the terrace's hop. Against 5 measured barriers along steps, r²SCAN+rVV10's median error is 35% (0.27 eV), and against 10 measured Ehrlich–Schwoebel barriers it is 0.15 eV (120% of their mean size), with 0.68 eV the worst. PBEsol's are 39% and 136%, and RPBE's 30% and 98%. Always guessing the median measured value would err by 18% and 0.05 eV (44%), so both miss our marks. It was noticed afterwards that one measured descent probably counts from a trap at the step's brink. Counted so, r²SCAN+rVV10's median error falls to 0.10 eV (85%), which still misses. Real steps have kinks, at which descent can be easier."], "members": [{"member": "a B step (with a triangular microfacet) of Rh(111)", "note": "Its own record lists a doubt.", "PBEsol": 0.237, "r²SCAN+rVV10": 0.259, "RPBE": 0.23}, {"member": "a close-packed step of Rh(100)", "note": "Its own record lists a doubt.", "PBEsol": 0.185, "r²SCAN+rVV10": 0.305, "RPBE": 0.18}, {"member": "an A step (with a square microfacet) of Rh(111)", "note": "Its own record lists a doubt.", "PBEsol": 0.395, "r²SCAN+rVV10": 0.421, "RPBE": 0.354}], "agreement": {"margin": 0.02, "all methods": {"on_each_member's_sign": {"agree": 3, "disagree": 0}, "on_each_pair's_order": {"agree": 2, "disagree": 1}}, "r²SCAN+rVV10 against PBEsol": {"on_each_member's_sign": {"agree": 3, "disagree": 0}, "on_each_pair's_order": {"agree": 2, "disagree": 1}, "mean_difference": 0.056, "mean_absolute_difference_as_percent_of_the_mean_size": 20.6, "mean_absolute_difference_in_changes_between_members_as_percent_of_their_mean_size": 46.7}, "RPBE against PBEsol": {"on_each_member's_sign": {"agree": 3, "disagree": 0}, "on_each_pair's_order": {"agree": 3, "disagree": 0}, "mean_difference": -0.0177, "mean_absolute_difference_as_percent_of_the_mean_size": 6.5, "mean_absolute_difference_in_changes_between_members_as_percent_of_their_mean_size": 17.1}}}, {"quantity": "energy at the step's foot, from the terrace, in eV", "methods_and_checks": ["Plane-wave PAW in the DFT code. Sites and paths were searched on a learned potential that was corrected to each member's first method, and were converged in every semilocal one, while any hybrid's values are single points. The steps lie only four to six rows apart, and wider terraces weren't tried. That, the slab's thinness and its k-mesh can each move a small value by a large part of itself. It is negative where the step's foot binds the adatom more strongly than the terrace does. It wasn't checked against measurements."], "members": [{"member": "a B step (with a triangular microfacet) of Rh(111)", "note": "Its own record lists a doubt.", "PBEsol": -0.781, "r²SCAN+rVV10": -0.8, "RPBE": -0.606}, {"member": "a close-packed step of Rh(100)", "note": "Its own record lists a doubt.", "PBEsol": -0.375, "RPBE": -0.281}, {"member": "an A step (with a square microfacet) of Rh(111)", "note": "Its own record lists a doubt.", "PBEsol": -1.015, "r²SCAN+rVV10": -1.013, "RPBE": -0.841}]}, {"quantity": "adsorption energy at the step's foot, in eV", "methods_and_checks": ["Plane-wave PAW in the DFT code. Sites and paths were searched on a learned potential that was corrected to each member's first method, and were converged in every semilocal one, while any hybrid's values are single points. The steps lie only four to six rows apart, and wider terraces weren't tried. That, the slab's thinness and its k-mesh can each move a small value by a large part of itself. An adsorption energy is from the clean slab and the free atom, and is negative where the atom binds. Against 26 measured adsorption energies of metal atoms, nearly all on metals, r²SCAN+rVV10's median error is 26% (0.53 eV; always guessing the measured median gives 15%), and it binds too strongly in 21. That misses our mark of 10%."], "members": [{"member": "a B step (with a triangular microfacet) of Rh(111)", "note": "Its own record lists a doubt.", "PBEsol": -5.186, "r²SCAN+rVV10": -4.633, "RPBE": -3.818}, {"member": "a close-packed step of Rh(100)", "note": "Its own record lists a doubt.", "PBEsol": -5.481, "r²SCAN+rVV10": -4.849, "RPBE": -4.106}, {"member": "an A step (with a square microfacet) of Rh(111)", "note": "Its own record lists a doubt.", "PBEsol": -5.456, "r²SCAN+rVV10": -4.852, "RPBE": -4.07}], "agreement": {"margin": 0.02, "all methods": {"on_each_member's_sign": {"agree": 3, "disagree": 0}, "on_each_pair's_order": {"agree": 2, "disagree": 0, "too_close_to_tell": 1}}, "r²SCAN+rVV10 against PBEsol": {"on_each_member's_sign": {"agree": 3, "disagree": 0}, "on_each_pair's_order": {"agree": 2, "disagree": 0, "too_close_to_tell": 1}, "mean_difference": 0.596, "mean_absolute_difference_as_percent_of_the_mean_size": 11.1, "mean_absolute_difference_in_changes_between_members_as_percent_of_their_mean_size": 26.8}, "RPBE against PBEsol": {"on_each_member's_sign": {"agree": 3, "disagree": 0}, "on_each_pair's_order": {"agree": 3, "disagree": 0}, "mean_difference": 1.38, "mean_absolute_difference_as_percent_of_the_mean_size": 25.6, "mean_absolute_difference_in_changes_between_members_as_percent_of_their_mean_size": 6.1}}}]}